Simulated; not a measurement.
{"series": "Ga in place of P at the dislocations of BP", "what_changes": "the dislocation", "about": "These values are gathered from the members' own records, and the series may have further members that aren't given here. A pair of members is compared in the methods that have both. The methods disagree on it if two put it in opposite orders, each by more than any stated margin, and it's otherwise too close to tell if one is within that margin. Signs are counted likewise. A percentage is null where the mean size is within the margin. Agreement between methods doesn't show that they're right.", "quantities": [{"quantity": "the binding energy at the best place found, with the Fermi level at mid-gap unless a note says otherwise, in eV (positive for attraction)", "methods_and_checks": ["Plane-wave PAW DFT, on periodic arrays of dislocations 1 to 4 nm apart. r²SCAN relaxed the structures, and the other methods are single points. This kind of calculation missed its small check against measurements. In Si, r²SCAN binds neutral O 44% and neutral B 90% more strongly than measured, and neutral Au 53% more weakly, though measurements average over sites. A weaker check of sites, mostly against images of nitride alloys, passed with 9 of 10: in eight cases in GaN, AlN and diamond (four from one experiment) r²SCAN puts the solute on the observed side of the core, as its size alone would, and in GaN it picks the dislocation that gathers more Al, but not the one that gathers more Mg. Binding energies in other hosts, and the charge levels, are unchecked."], "members": [{"member": "30° Shockley partial (B core)", "note": "Its charge is 0 at the core and −1 in the perfect crystal.", "r²SCAN": 0.88, "HSE06": 0.96, "dielectric-dependent r²SCAN hybrid": 0.87}, {"member": "30° Shockley partial (P core)", "note": "Its charge is −2 at the core and −1 in the perfect crystal. Its record lists doubts.", "r²SCAN": 1.6, "HSE06": 1.65, "dielectric-dependent r²SCAN hybrid": 1.64}], "agreement": {"margin": 0.03, "all methods": {"on_each_member's_sign": {"agree": 2, "disagree": 0}, "on_each_pair's_order": {"agree": 1, "disagree": 0}}, "HSE06 against r²SCAN": {"on_each_member's_sign": {"agree": 2, "disagree": 0}, "on_each_pair's_order": {"agree": 1, "disagree": 0}, "mean_difference": 0.065, "mean_absolute_difference_as_percent_of_the_mean_size": 5.2, "mean_absolute_difference_in_changes_between_members_as_percent_of_their_mean_size": 4.2}, "dielectric-dependent r²SCAN hybrid against r²SCAN": {"on_each_member's_sign": {"agree": 2, "disagree": 0}, "on_each_pair's_order": {"agree": 1, "disagree": 0}, "mean_difference": 0.015, "mean_absolute_difference_as_percent_of_the_mean_size": 2.0, "mean_absolute_difference_in_changes_between_members_as_percent_of_their_mean_size": 6.9}}}]}